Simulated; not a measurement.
{"formula": "InCl", "space_group": "P2_13", "property": "relaxed structure and ground state", "method": {"name": "BEEF-vdW", "program": "VASP 6.6.1", "in_general": "The crystal is relaxed with density functional theory in VASP, a plane-wave PAW code, using BEEF-vdW, a nonlocal van der Waals functional that was trained on molecules, solids and surfaces, with spin. DFT starts from a learned potential's guess (PET-MAD or PET-OMat) where that lies near the starting structure, and from the starting structure too where the guess goes far. A few collinear magnetic orders are tried wherever a moment survives, and the relaxation keeps the starting symmetry unless such an order lowers it. All this is at 0 K, for perfectly ordered crystals, without zero-point energy, spin–orbit coupling or a Hubbard U. VASP gives the energies, forces and stresses, and our own optimiser moves the atoms and the cell, with the stress corrected for the finite cutoff."}, "structure": {"cell": {"a": 12.936}, "sites": [["In", "4a", 0.0243, 0.0243, 0.0243], ["In", "4a", 0.4753, 0.4753, 0.4753], ["In", "12b", 0.0208, 0.7555, 0.7731], ["In", "12b", 0.017, 0.758, 0.2723], ["Cl", "4a", 0.2091, 0.2091, 0.2091], ["Cl", "4a", 0.794, 0.794, 0.794], ["Cl", "12b", -0.0035, 0.2959, 0.9537], ["Cl", "12b", 0.0149, 0.2973, 0.4507]], "relaxed_in": "BEEF-vdW", "starting_structure": "a measured one from the Crystallography Open Database", "before_relaxation": {"space_group": "P2_13", "cell": {"a": 12.368}, "sites": [["In", "4a", 0.032, 0.032, 0.032], ["In", "4a", 0.469, 0.469, 0.469], ["In", "12b", 0.028, 0.752, 0.778], ["In", "12b", 0.0292, 0.7487, 0.2788], ["Cl", "4a", 0.2029, 0.2029, 0.2029], ["Cl", "4a", 0.7983, 0.7983, 0.7983], ["Cl", "12b", 0.004, 0.304, 0.9472], ["Cl", "12b", 0.0097, 0.3025, 0.45]]}}, "values": {"volume_Å3_per_atom": 33.83, "density_g_per_cm3": 3.69, "formation_energy_eV_per_atom": -1.02, "band_gap_eV": 2.43, "least_direct_gap_eV": 2.43, "magnetic_order": "none"}, "measured": ["Measured at an unlisted temperature: a = 12.368 Å (Acta Crystallographica 20, 905, 1966; COD 2310999). The relaxed volume is 14.4% larger. In the measured cell, the relaxed fractional coordinates put every atom within 0.21 Å of its measured place."], "notes_on_the_results": {"notes": ["Relaxed InCl: space group P2_13, 64 atoms in the primitive cell, 33.83 Å³ per atom, 3.69 g/cm³", "Neighbours: In1, In2 and In3 have 3 Cl at 2.99 to 3.01 Å [InCl₃ trigonal pyramid]. In4 has 5 Cl at 2.96 to 3.58 Å [1 more Cl at 3.75 Å]. Cl1, Cl2 and Cl4 have 3 In at 2.96 to 3.01 Å. Cl3 has 6 In at 2.99 to 3.65 Å. The shortest In–In distance is 3.97 Å.", "Formation energy: −1.020 eV per atom, from tetragonal In (space group I4/mmm) and Cl₂ molecules.", "Magnetism: no moments survive from a start with parallel spins.", "Band gap (BEEF-vdW): 2.43 eV, direct, at Γ."]}, "run_times": {"this_calculation": ["The learned potential PET-MAD, first guess at the structure, which DFT may not use (64 atoms): 14 s on 4 vCPUs (AMD EPYC).", "VASP, BEEF-vdW single point (64 atoms, 4 k-points, spin-polarised, light settings): 11 min on 32 vCPUs (AMD EPYC).", "The learned potential PET-OMat, finite-difference Hessian to precondition DFT's relaxation, 2 runs (64 atoms): 15 to 16 s each on 4 vCPUs (AMD EPYC).", "VASP, BEEF-vdW relaxation, 2 runs (64 atoms): 1.7 h (4 k-points, 9 steps) and 2.5 h (3×3×3 k-mesh, 5 steps) on 32 vCPUs (Intel Xeon).", "VASP, BEEF-vdW single point with band energies (64 atoms, 4 k-points, bands at 8 k-points): 42 min on 32 vCPUs (Intel Xeon).", "Together these used 162 vCPU-hours."]}}